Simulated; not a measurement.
{"formula": "Bi2TiO5", "space_group": "Cmc2_1", "property": "surface energy and band edges", "of": {"face": "(3 1 0)", "termination": "O, with O at 1.42 Å beneath it as cut"}, "method": {"name": "r²SCAN on a slab, with HSE06 for the band edges that are marked so", "program": "dft", "known_error": "In our tests on ten faces, ionisation energies were on average 0.4 eV off in HSE06 and 0.8 in r²SCAN, and up to 1.1 and 1.7 too low (MgO), and seven faces' affinities 0.3 and 0.4 eV off on average, and up to 0.9 and 1.2; the surface energy is untested."}, "notes": ["The band edges are the crystal's own, and leave out the face's states in the gap.", "The cut isn't flat, but goes round some atoms.", "The slab is bare and stoichiometric. A learned potential (PET-OMat) chose its cut and starting positions, from which r²SCAN relaxed it, with its middle held. A reconstruction may have been missed.", "The remaining notes are on the crystal's structure and ground state.", "With spin–orbit coupling a gap in r²SCAN is usually too narrow, so it needn't be nearer the real one than the gap without."], "caution": "Some of these results are doubtful; see the notes after them.", "structure": {"cell": {"a": 15.939, "b": 5.596, "c": 5.562}, "sites": [["Bi", "8b", 0.1693, 0.2063, 0], ["Ti", "4a", 0, 0.3087, 0.4531], ["O", "4a", 0, 0.4205, 0.7658], ["O", "8b", 0.094, 0.1467, 0.3856], ["O", "8b", 0.2458, 0.0297, 0.7122]], "relaxed_in": "r²SCAN", "starting_structure": "a calculated one from the Materials Project", "slab": {"atoms": 80, "thickness_A": 19.3, "surface_cell": {"a": 5.56, "b": 11.58, "gamma": 90.0}}}, "values": {"surface_energy_J_per_m2": 0.61, "ionisation_energy_eV": 7.12, "electron_affinity_eV": 3.98, "ionisation_energy_hse06_eV": 7.65, "electron_affinity_hse06_eV": 3.76, "gap_at_face_eV": 2.97, "filled_surface_states_above_valence_top_eV": 0.17, "tensile_surface_stress_averaged_over_directions_N_per_m": 0.0, "outer_atoms_move_out_from_slab_middle_A": {"O": -0.27}}, "ground_state": {"method": "r²SCAN", "program": "dft", "energy_above_hull_meV_per_atom": 14, "magnetic_order": "none"}, "notes_on_the_results": {"notes": ["The surface stress isn't converged with thickness: a thinner slab gives 0.2 N/m.", "The cut breaks 9.3 Bi–O (2.33 to 2.48 Å) bonds per nm², besides 3.1 Bi–O (2.77 Å) contacts, for the two new faces together.", "The values leave out spin–orbit coupling, which takes the crystal's gap from 3.14 to 2.91 eV, and can move both band edges.", "The remaining notes are on the crystal's structure and ground state.", "Only estimates put some other structures of this formula higher, so one may still be lower. They rest partly on a stored DFT result in the DFT code's r²SCAN+rVV10, shifted by a fit to the scale of the DFT code's r²SCAN, and partly on a structure that a learned potential relaxed, and DFT didn't.", "Without spin–orbit coupling, a wide gap in r²SCAN of an oxide of Bi is typically within about 10% of the measured edge of absorption."]}, "run_times": {"this_property": ["The learned potential PET-OMat, first guess at the structure, which DFT may not use (16 atoms): 9 s on 4 vCPUs (Intel Xeon).", "The learned potential PET-OMat, screening and relaxations of candidate slabs, 3 runs (at most 128 atoms): from 2.3 min (1 face) to 10 min (12 faces) on 16 vCPUs, summing to 15 min.", "r²SCAN relaxation in a fixed cell (48 atoms, 6 k-points, cell with vacuum, 8 steps): 5 s on one H100 GPU.", "r²SCAN relaxation in a fixed cell, 7 runs (cell with vacuum): from 26 s (32 atoms, 6 k-points, 8 steps) to 93 s (80 atoms, 6 k-points, 10 steps) on 16 vCPUs (AMD EPYC), summing to 4.9 min.", "r²SCAN single point, 10 runs: from 10 s (16 atoms, 56 k-points) to 57 s (48 atoms, 8 k-points, cell with vacuum) on 4 vCPUs, summing to 5.6 min.", "r²SCAN single point, 5 runs (cell with vacuum): from 17 s (48 atoms, 6 k-points) to 49 s (80 atoms, 8 k-points) on 16 vCPUs (AMD EPYC), summing to 2.5 min.", "r²SCAN single point with band energies, 4 runs (cell with vacuum): from 50 s (48 atoms, 16 k-points, bands at 28 k-points) to 2.2 min (80 atoms, 8 k-points, bands at 18 k-points) on 16 vCPUs (AMD EPYC), summing to 5.2 min.", "r²SCAN single point with band energies, 2 runs (16 atoms, bands at 1 k-point): 9 s (24 k-points) and 10 s (36 k-points) on 4 vCPUs (AMD EPYC).", "HSE06 single point with band energies (16 atoms, 24 k-points, bands at 3 k-points): 32 s on 16 vCPUs (AMD EPYC).", "HSE06 single point, 4 runs (cell with vacuum): from 3.2 min (32 atoms, 9 k-points) to 33 min (48 atoms, 6 k-points) on 16 vCPUs (AMD EPYC), summing to 48 min.", "Together these used 21 vCPU-hours and 5 s of an H100.", "These runs were for 4 cuts of its faces together."]}}